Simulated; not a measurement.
{"formula": "LiBaF3", "space_group": "Pm-3m", "property": "relaxed structure and formation energy", "method": {"name": "r²SCAN", "program": "dft", "known_error": "On oxides and halides in our tests, it missed measured formation enthalpies by 0.07 eV per atom and volumes by 1% on average. Its competing phases and elements may have used any of our builds. Put on one zero, their energies agreed within 0.13 meV per atom in nine of ten, but about one magnetic run in fifty ended in another state."}, "notes": ["A learned potential took the relaxation's first steps, and DFT finished it. No distortion of lower symmetry was looked for, except any that an order of spins or orbitals brings, so the crystal may be unstable against one.", "The hull is built from a list of measured and predicted phases of these elements, in the same method. Most of those were relaxed by a learned potential and then loosely by DFT, which in a few left the potential's cell as it was.", "The formation energy is relative to bcc Li, bcc Ba and F₂ molecules.", "Our list of phases has no other structure of this formula, so none was compared.", "The gap of a halide in r²SCAN is typically 25 to 35% too narrow, by our tests."], "structure": {"cell": {"a": 3.982}, "sites": [["Li", "1a", 0, 0, 0], ["Ba", "1b", 0.5, 0.5, 0.5], ["F", "3d", 0.5, 0, 0]], "relaxed_in": "r²SCAN", "before_relaxation": {"source": "a calculated one from the Materials Project", "space_group": "Pm-3m", "cell": {"a": 3.989}, "sites": [["Li", "1a", 0, 0, 0], ["Ba", "1b", 0.5, 0.5, 0.5], ["F", "3d", 0.5, 0, 0]]}}, "values": {"formation_energy_eV_per_atom": -3.796, "energy_above_hull_meV_per_atom": 0, "cohesive_energy_eV_per_atom": 5.05, "band_gap_eV": 7.4, "gap_is_direct": true, "least_direct_gap_eV": 7.4, "density_g_per_cm3": 5.29, "volume_Å3_per_atom": 12.62, "magnetic_order": "none", "dimensions_of_bonding": 3, "is_polar": false, "nearest_neighbours_Å": {"Li–F": 1.99, "Ba–F": 2.82}, "neighbours": {"Li": "6 F at 1.99 Å [LiF₆ octahedron]", "Ba": "12 F at 2.82 Å [BaF₁₂ cuboctahedron]", "F": "2 Li at 1.99 Å (180° apart) and 4 Ba at 2.82 Å"}, "shortest_distances_of_other_pairs_Å": {"Li–Ba": 3.45, "Li–Li": 3.98, "Ba–Ba": 3.98}, "lowest_mixture_of_other_formulas": [{"formula": "BaF2", "space_group": "Fm-3m", "share_of_atoms": 0.6, "formation_energy_eV_per_atom": -4.183, "structure_is_from": "the Materials Project"}, {"formula": "LiF", "space_group": "Fm-3m", "share_of_atoms": 0.4, "formation_energy_eV_per_atom": -3.171, "structure_is_from": "the Materials Project"}], "energy_above_that_mixture_meV_per_atom": -18}, "measured": ["The measured optical gap is 10.08 eV, at an unstated temperature, from the absorption edge, on a single crystal, taken here to be of the form with space group Pm-3m (Bensalah et al., Journal of Alloys and Compounds, 2002).", "The measured bulk modulus is 75.9 GPa, from high-pressure structural measurements (quoted by Vaitheeswaran et al., Journal of Physics: Condensed Matter, 2016).", "The measured isotropic shear modulus is 45.9 GPa, at room temperature (quoted by Vaitheeswaran et al., Journal of Physics: Condensed Matter, 2016).", "The measured refractive index is 1.544, on a powder (Swanson et al., NBS Monograph 25, Section 5, 1967).", "The measured elastic constants are C₁₁ = 130 GPa, C₁₂ = 46.5 GPa and C₄₄ = 48.7 GPa, at room temperature (quoted by Vaitheeswaran et al., Journal of Physics: Condensed Matter, 2016).", "Measured: band gap 9.8 eV.", "Measured: density 5.237 g/cm³ (cubic, 293 K, X-ray density).", "Measured: density 5.24 g/cm³ (single crystal).", "Measured: density 5.2 g/cm³."], "notes_on_the_results": {"notes": ["Through its 6 F, Li shares faces with 8 Ba, and corners with 6 Li (Li–F–Li 180°). Through its 12 F, Ba shares faces with 8 Li and 6 Ba, and corners with 12 Ba.", "The relaxed crystal is itself among the listed phases, one from the Materials Project, and the Materials Project or the COD lists a sample in its space group.", "No moments survive from a start with parallel spins.", "The band gap is direct, at Γ."]}, "run_times": {"relaxation_and_ground_state": ["r²SCAN single point, 2 runs (5 atoms): 3 s (128 k-points, spin-polarised) and 3 s (686 k-points) on 4 vCPUs (AMD EPYC).", "r²SCAN relaxation (5 atoms, 128 k-points, 5 steps): 3 s on 4 vCPUs (AMD EPYC).", "r²SCAN single point with band energies, 2 runs (5 atoms, 128 k-points): 3 s (bands at 44 k-points) and 3 s (bands at 2 k-points) on 4 vCPUs (AMD EPYC).", "Together these used 60 vCPU-seconds."]}}